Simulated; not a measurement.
{"formula": "SnReF6", "space_group": "Fm-3m", "property": "magnetocrystalline anisotropy and orbital moments", "method": {"name": "r²SCAN with spin–orbit coupling, in the projected form, by second variation", "program": "dft", "known_error": "On insulators with first-row d³ or high-spin d⁵ ions in our tests, it missed the measured anisotropy by up to 0.35 meV per magnetic atom. On eight of those in the DFT code, second variation missed by up to 0.13 meV, which was half of that crystal's measured value, and gave the wrong sign for one with a tiny anisotropy. r²SCAN has no unique form for spins that can tilt. On 60 random magnets with small cells, in the DFT code but with older PAW data and coarser k-meshes, the spin–orbit part in its multicollinear form, which we trust less, differed from the projected form's by a median of 21%, and had the other sign for 6. In the projected form, second variation came within 10% of self-consistent runs for 56 of the 58 of those that had both."}, "notes": ["In the calculated order, spins are opposed in half of the Re–Re pairs at 6.14 Å and in all at 8.68 Å. The real crystal's pattern can be another.", "With so heavy an element, second variation can be a third off a self-consistent result.", "With 4d and 5d ions we have set three insulators against measurements, whose sizes are uncertain by a factor of two or three. For SrRu₂O₆ and NaOsO₃ r²SCAN gave the measured easy axis, but a smaller size, by up to about five times, or fifteen with canting left out. For (NH₄)₂ReF₆, with rubidium standing in for its ammonium, it gave about twice the size that a powder's susceptibility suggests, and the other sign.", "The anisotropy is for 0 K, and includes the dipolar energy. We haven't tested the orbital moments against measurements.", "The remaining notes are on the crystal's structure and ground state.", "With spin–orbit coupling a gap in r²SCAN is usually too narrow, so it needn't be nearer the real one than the gap without.", "The magnetic orders were compared without spin–orbit coupling, which is strong on Re, and can change which is lowest.", "r²SCAN can choose the wrong magnetic order, or give one to a crystal that really has none."], "caution": "The crystal's structure or ground state is in some doubt; see the notes after the results.", "values": {"anisotropy_constant_MJ_per_m3": 0.047, "anisotropy_energy_meV_per_magnetic_atom": 0.048, "easy_axis": "[1 1 −1]", "direction_is_clear_of_the_known_error": false, "orbital_moments_μB": {"spins along [1 1 −1]": {"Re": -0.204, "F": 0.007}, "spins along [1 −1 0]": {"Re": -0.202, "F": 0.007}}}, "structure": {"cell": {"a": 8.679}, "sites": [["Sn", "4a", 0, 0, 0], ["Re", "4b", 0.5, 0.5, 0.5], ["F", "24e", 0.2739, 0, 0]], "relaxed_in": "r²SCAN", "starting_structure": "a calculated one, made by putting other elements into a structure from the Materials Project or the Crystallography Open Database and relaxing it with the learned potential PET-OMat"}, "ground_state": {"method": "r²SCAN", "program": "dft", "energy_above_hull_meV_per_atom": 68, "magnetic_order": "antiferromagnetic"}, "notes_on_the_results": {"notes": ["Spin–orbit coupling is added to the collinear state by second variation. In r²SCAN the spin moments within atomic spheres are Re ±1.51, F ±0.07 μB. Without spin–orbit coupling, and on a rough k-mesh, the gap is about 2.7 eV.", "The easy axis comes out as [1 1 −1]. Spins at right angles to it, along [1 −1 0], cost 0.048 meV per magnetic atom more, so K = 0.047 MJ/m³. K is less than semilocal functionals usually miss by in an insulator, so which direction is easier isn't settled. The order has less symmetry than the crystal, and this is for the domain whose spins are reversed by the shortest step along [110] and kept by that along [011].", "In meV per magnetic atom, the energy along [1 −1 0] less that along [1 1 −1] is made of +0.064 from spin–orbit coupling in second variation and −0.016 from the dipolar fields between the atoms (without a sample's shape). Half the change in each element's spin–orbit energy is Sn +0.013, Re +0.111, F −0.002. That splits what two elements cause together equally between them, and would add up to the first part if second order were exact. Here the shares add up to +0.123, which is far from it, so they are at best a rough guide to which element causes the anisotropy.", "Orbital moments are means over a site's atoms, projected on orthogonalised (Löwdin) atomic orbitals, in second variation, and positive where parallel to the atom's spin.", "The dipolar part is summed over the spin density of the run without spin–orbit coupling. It leaves out each atom's field on itself, taking an atom to be all the points that lie nearest to it.", "In its projected form, r²SCAN sees the spin density only along the direction that is being tested, so a tilt of the spins away from that direction has no exchange field.", "By the DFT code's own check, second variation's spin–orbit part may be off even in sign, through terms of higher order in the coupling or too coarse a k-mesh.", "The finest k-mesh has 256 points, with a smearing of 0.05 eV. The directions are compared by their free energies at that smearing. The PAW data and the cutoff, of 627 eV, are the defaults of the DFT code.", "The remaining notes are on the crystal's structure and ground state.", "Another structure of this formula, one built by analogy with a form of MnSnF₆, in space group R-3, lies 14 meV per atom below the crystal.", "Without a U, the gap in r²SCAN of a compound with moments on an open d shell can be several times too narrow."]}, "run_times": {"this_property": ["r²SCAN single point (16 atoms, 32 k-points, spin-polarised): 14 s on 4 vCPUs (Intel Xeon).", "NumPy and SciPy, dipolar sum over the spin density: 12 s on 4 vCPUs (Intel Xeon).", "r²SCAN single point with force-theorem magnetic anisotropy, continued from the converged state, 2 runs (16 atoms, 32 k-points, spin-polarised): 34 s and 88 s (256-point k-mesh for the non-self-consistent bands) on 4 vCPUs (Intel Xeon).", "Together these used 9.9 vCPU-minutes."]}}